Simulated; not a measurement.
{"formula": "LaSb2P", "space_group": "Pm", "property": "orbital make-up of the electronic states", "method": {"name": "r²SCAN+rVV10, with Löwdin's projections of the states", "program": "our DFT code", "known_error": "In our tests on 61 crystals, our DFT code and VASP agreed within 0.05 eV on a centre and 1 point on a share nine times in ten, but another choice of orbitals often changes a share by 10 to 60% of itself, and typically moves a centre by 0.1 eV, or by 0.3 for an early metal's d and 0.7 for a metal's p."}, "notes": ["Our DFT code projects the states on free atoms' orbitals, made orthogonal by Löwdin's method, and our own script averages over energy, so counts and shares are approximate.", "A shell's centre is the mean energy of the middle 80% of its filled states, over all its element's atoms, and its marks are the means around their 10% and 90% points. Its count includes its share of the bonds, so a formally empty shell has one too.", "Energies are from the Fermi level, and states are counted down to −12 eV, or −17 for La 5d, Sb 5s, Sb 5p and P 3p. A shell may have gaps between its marks, so its centre is a mean and needn't be a level. Weight in a distant band can pull a mark far out, and the centre too.", "Densities of states are of both spins, and are converged to about 5%, except beside narrow peaks and in dips. Those at the Fermi level are averaged over about 0.1 eV, so beside a steep edge they take in its tail.", "The rest of the states lies in shells that aren't named, such as most elements' outer s, or in no orbital, as between the atoms. Most metals' empty p shells aren't projected on, so their neighbours' counts and shares take in part of that weight.", "The d shell of La is wide enough to take in part of the neighbours' states, so its weight in the filled states and at the Fermi level can be too high.", "The f shell of La is empty in the free atom, so its count is mixed in from other states, and its weight in the filled states and at the Fermi level depends much on the projection.", "These states are calculated without spin–orbit coupling, which would split Sb 5p."], "caution": "The crystal's structure or ground state is in some doubt; see the notes after the results.", "values": {"filled_shells": {"La 5d": {"electrons_per_atom": 2.0, "centre_eV": null, "lower_mark_eV": null, "upper_mark_eV": -1.1}, "La 4f": {"electrons_per_atom": 0.2, "centre_eV": -1.59, "lower_mark_eV": -4.9, "upper_mark_eV": -0.6}, "Sb 5s": {"electrons_per_atom": 1.6, "centre_eV": -9.45, "lower_mark_eV": -12.0, "upper_mark_eV": -4.5}, "Sb 5p": {"electrons_per_atom": 3.2, "centre_eV": null, "lower_mark_eV": null, "upper_mark_eV": -1.0}, "P 3p": {"electrons_per_atom": 3.8, "centre_eV": -2.38, "lower_mark_eV": -4.6, "upper_mark_eV": -1.1}}, "states_at_the_fermi_level_per_eV_per_atom": 0.012, "mean_states_per_eV_per_atom_in_ranges_from_the_fermi_level": {"−1.5 to 0 eV": 0.52, "−0.3 to 0 eV": 0.01, "0 to 0.3 eV": 0.033, "0 to 1.5 eV": 0.37}, "shares_at_the_fermi_level_percent": {"Sb 5p": 74, "Sb 5s": 8, "La 5d": 6, "La 4f": 5, "P 3p": 2, "the rest": 5}, "states_at_the_fermi_level_per_eV_per_atom_of_its_element": {"La 5d": 0.003, "La 4f": 0.003, "Sb 5s": 0.002, "Sb 5p": 0.018, "P 3p": 0.001}}, "structure": {"cell": {"a": 4.311, "b": 4.329, "c": 6.275, "beta": 109.99}, "sites": [["La", "1a", 0, 0, 0], ["Sb", "1a", 0.2962, 0, 0.5638], ["Sb", "1b", 0.8275, 0.5, 0.5101], ["P", "1b", 0.5514, 0.5, 0.0885]], "relaxed_in": "r²SCAN+rVV10", "starting_structure": "a calculated one from the Alexandria database"}, "ground_state": {"method": "r²SCAN+rVV10", "program": "our DFT code", "energy_above_hull_meV_per_atom": 61, "magnetic_order": "none"}, "notes_on_the_results": {"notes": ["Part of La 5d lies far down, among the s bands, which pull its lower mark down to −9.2 eV, and can pull its centre too, which comes out at −2.95 eV, so neither is given as a value.", "Part of Sb 5p lies far down, among the s bands, which pull its lower mark down to −7.9 eV, and can pull its centre too, which comes out at −3.23 eV, so neither is given as a value.", "Within 1.5 eV of the Fermi level the density of states, per eV and atom and averaged over about 0.1 eV, is highest (1.15) at −1.35 eV. It stays above half of that from −2.12 to −1.02 eV, which reaches beyond those 1.5 eV. Within 1.5 eV of the Fermi level it is lowest (0.002) at −0.05 eV.", "The remaining notes are on the crystal's structure and ground state.", "The ground state's bands, in r²SCAN+rVV10, touch or overlap only slightly, and that functional can close a real gap."]}, "run_times": {"this_property": ["Our DFT code, r²SCAN+rVV10 single point with density of states (4 atoms, 245 k-points, 2,640-point k-mesh for the density of states): 26 s on 16 vCPUs (Intel Xeon)."]}}